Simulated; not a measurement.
{"formula": "Ba3SrBiO6", "space_group": "R-3", "property": "surface energy and band edges", "of": {"face": "(1 0 -1 1)", "termination": "half a plane of Bi, with O at 0.38 Å and BaO at 0.75 Å beneath it as cut"}, "method": {"name": "r²SCAN on a slab, with HSE06 for the band edges that are marked so", "program": "dft", "known_error": "In our tests on ten faces, ionisation energies were on average 0.4 eV off in HSE06 and 0.8 in r²SCAN, and up to 1.1 and 1.7 too low (MgO), and seven faces' affinities 0.3 and 0.4 eV off on average, and up to 0.9 and 1.2; the surface energy is untested."}, "notes": ["The cut leaves half of one plane on each side, and a face that ends in a whole plane can have very different values.", "The cut breaks 14.5 Ba–O (2.81 to 2.91 Å), 5.5 Bi–O (2.38 Å) and 3.6 Sr–O (2.50 Å) bonds per nm², for the two new faces together.", "The slab is bare and stoichiometric. A learned potential (PET-OMat) chose its cut and starting positions, from which r²SCAN relaxed it, with its middle held. A reconstruction may have been missed."], "caution": "Some of these results are doubtful; see the notes after them.", "values": {"surface_energy_J_per_m2": 0.7, "ionisation_energy_eV": 2.93, "electron_affinity_eV": 2.16, "ionisation_energy_hse06_eV": 3.3, "electron_affinity_hse06_eV": 1.86, "gap_at_face_eV": 0.77, "tensile_surface_stress_averaged_over_directions_N_per_m": 0.0, "outer_atoms_move_out_from_slab_middle_A": {"Bi": 0.2}}, "structure": {"cell": {"a": 10.605, "c": 12.554}, "sites": [["Ba", "18f", 0.0043, 0.3608, 0.2489], ["Sr", "6c", 0, 0, 0.2524], ["Bi", "3a", 0, 0, 0], ["Bi", "3b", 0, 0, 0.5], ["O", "18f", 0.0183, 0.1858, 0.3837], ["O", "18f", 0.0273, 0.8525, 0.899]], "relaxed_in": "r²SCAN", "starting_structure": "a guess, made by putting other elements into another crystal's structure, and relaxing or resizing it with learned potentials", "slab": {"atoms": 132, "thickness_A": 22.2, "surface_cell": {"a": 7.42, "b": 14.83, "gamma": 88.7}}}, "ground_state": {"method": "r²SCAN", "program": "dft", "energy_above_hull_meV_per_atom": 7, "magnetic_order": "none"}, "notes_on_the_results": {"notes": ["Relaxing moves O atoms by up to 1.2 Å, so the values are of a face that has rearranged, and may no longer end as it was cut.", "The values leave out spin–orbit coupling, which takes the crystal's gap from 0.77 to 0.77 eV, and can move both band edges.", "Another cut of this face, which the learned potential puts about as low or lower, wasn't calculated to the end or failed a check.", "The remaining notes are on the crystal's structure and ground state.", "At its size, the gap in r²SCAN is typically 20 to 40% too narrow, by our tests, and can be under half the real one."]}, "run_times": {"this_property": ["The learned potential PET-OMat, first guess at the structure, which DFT may not use (22 atoms): 7 s on 4 vCPUs (AMD EPYC).", "The learned potential PET-OMat, screening and relaxations of candidate slabs, 4 runs (at most 128 atoms): from 81 s (1 face) to 9.6 min (14 faces) on 16 vCPUs, summing to 16 min.", "r²SCAN relaxation in a fixed cell, 6 runs (cell with vacuum): from 46 s (66 atoms, 9 k-points, 8 steps) to 5.0 min (132 atoms, 6 k-points, 9 steps) on 16 vCPUs, summing to 13 min.", "r²SCAN single point, 22 runs: from 13 s (22 atoms, 84 k-points) to 6.9 min (66 atoms, 48 k-points, cell with vacuum) on 16 vCPUs, summing to 47 min.", "r²SCAN single point (22 atoms, 80 k-points): 62 s on 4 vCPUs (Intel Xeon).", "r²SCAN single point with band energies, 3 runs (bands at 17 k-points, cell with vacuum): from 98 s (66 atoms, 12 k-points) to 5.6 min (132 atoms, 8 k-points) on 16 vCPUs (Intel Xeon), summing to 9.5 min.", "r²SCAN single point with band energies (22 atoms, 54 k-points, bands at 1 k-point): 23 s on 4 vCPUs (Intel Xeon).", "HSE06 single point, 4 runs: from 54 s (22 atoms, 54 k-points) to 15 min (88 atoms, 6 k-points, cell with vacuum) on 16 vCPUs, summing to 23 min.", "Together these used 29 vCPU-hours.", "These runs were for 7 cuts of its faces together."]}}